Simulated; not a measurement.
{"formula": "TlAgTe", "space_group": "Pnma", "property": "point defect", "of": {"defect": "F on Te's site"}, "method": {"name": "HSE06 supercell at one k-point, with the atoms held where r²SCAN+rVV10 left them after a search in PBEsol, and corrected for its size", "program": "VASP 6.6.1, with our DFT code for the band gap and the permittivities, our DFT code for the step to the valence-band top, and pydefect 0.10.1 for the correction", "known_error": "Twenty donors' levels were 0.13 eV from measured ones on average, but the eight deeper than 0.1 eV were 0.3 off and the worst 1.2. Any check of this hybrid's levels against measurement, here or in the notes, used r²SCAN's step from the supercell's highest filled level to the valence-band top. None was repeated with the hybrid's own step, which is used here. That step is calculated in our DFT code, and is taken to be the same in VASP. At its one k-point the perfect supercell has relaxed to a structure that differs by 0.09 Å (root mean square) from the crystal's own cell. The band edges are that cell's, and the supercell's may differ, so the levels' places in the gap are less sure."}, "notes": ["Charges from +1 to −1 were calculated, in a supercell of 48 atoms whose images lie 11.7 Å apart. There, at one mean-value k-point, away from Γ, VASP relaxed 13 defect structures with PBEsol, and then, with r²SCAN+rVV10, the best at each charge that the defect held. A relaxation stops, often at its first step in the second functional, once it is predicted to gain under 4 meV more in the first or 8 meV in the second, and that gain is counted. One that runs out of steps may have up to 50 meV left. The size correction (after Kumagai and Oba) uses a static permittivity of 30 to 44 by axis.", "Only the nearest neighbours are listed, so longer bonds may be left out.", "The remaining notes are on the crystal's structure and ground state.", "r²SCAN+rVV10 puts Cu's and Ag's filled d levels too high, so such a compound's gap is typically 0.6 to 1.1 eV too narrow, and can close.", "With spin–orbit coupling a gap in r²SCAN+rVV10 is usually too narrow, so it needn't be nearer the real one than the gap without."], "caution": "Some of these results are doubtful; see the notes after them.", "values": {"host_band_gap_eV": 1.08, "stable_charges": [1, -1], "transition_levels": [{"charges": "+1/-1", "above_valence_band_eV": 0.68, "below_conduction_band_eV": 0.41}]}, "structure": {"cell": {"a": 8.696, "b": 4.885, "c": 7.823}, "sites": [["Tl", "4c", 0.0144, 0.25, 0.1761], ["Ag", "4c", 0.335, 0.25, 0.916], ["Te", "4c", 0.1842, 0.25, 0.6013]], "relaxed_in": "r²SCAN+rVV10", "starting_structure": "a measured one from the Crystallography Open Database"}, "ground_state": {"method": "r²SCAN+rVV10", "program": "our DFT code", "energy_above_hull_meV_per_atom": 0, "magnetic_order": "none"}, "notes_on_the_results": {"notes": ["VASP then ran HSE06 on three of the defect's structures and on the perfect cell, with the atoms held. Those are the states that were stable in r²SCAN or might become so, and the hybrid hasn't tested any other charge. The valence-band top is the perfect cell's highest level, moved by HSE06's own step from its k-point to the true top, and the gap of 1.1 eV is HSE06's by our DFT code. These values leave out spin–orbit coupling, which narrows the ground state's gap by 0.25 eV. The step from the perfect cell's highest filled level to the valence-band top is 0.26 eV, by two HSE06 runs in our DFT code on r²SCAN+rVV10's structures: the perfect supercell at its one k-point, and the crystal's own cell on a k-mesh. Having only one k-point shifts that level, usually downwards through the exact exchange, and counting the step from it cancels that error.", "As the Fermi level rises through the gap, the defect's charge goes from +1 to −1. (+1/−1) lies 0.68 eV above the valence-band top and 0.41 eV below the conduction-band bottom. It takes more than one electron at once (negative U), and there the charge 0 lies 0.28 eV higher.", "Counting from the valence-band top, the study from r²SCAN+rVV10's energies, in the same gap, has (+1/−1) at 0.51 eV.", "At a charge of +1, it has 1 Ag at 2.45 Å and 3 Tl at 2.55 to 2.70 Å, where Te had 4 Ag at 2.79 to 3.04 Å (of which 3 Ag are now 3.98 to 5.08 Å away), and lies 1.5 Å off the site, and 3 Ag atoms have moved 0.6 to 0.7 Å away from the defect's site. At a charge of −1, it has 2 Ag at 2.27 to 2.45 Å and 2 Tl at 2.52 to 2.58 Å, where Te had 4 Ag at 2.79 to 3.04 Å (of which 2 Ag are now 4.08 to 4.18 Å away), and lies 1.8 Å off the site, and one Ag atom has moved 2.4 Å towards the defect's site.", "At a charge of −1 at least one starting structure didn't settle, or rearranged the whole cell, and is left out."]}, "run_times": {"this_property": ["Our DFT code, r²SCAN single point, 2 runs (12 atoms): 9 s (45 k-points) and 13 s (128 k-points) on 4 vCPUs (Intel Xeon 6975P-C).", "Our DFT code, r²SCAN single point with band energies, 5 runs (12 atoms, 72 k-points): from 12 s (bands at 10 k-points) to 38 s (bands at 87 k-points) on 4 vCPUs, summing to 1.9 min.", "Our DFT code, HSE06 single point with band energies (12 atoms, 54 k-points, bands at 8 k-points): 5.2 min on 16 vCPUs (AMD EPYC).", "Our DFT code, HSE06 single point (12 atoms, 54 k-points): 2.1 min on 16 vCPUs (AMD EPYC).", "Our DFT code, r²SCAN single point with band energies (12 atoms, 72 k-points, bands at 4 k-points): 17 s on 4 vCPUs (AMD EPYC).", "Our DFT code, r²SCAN DFPT Γ-point phonons, permittivity and Born charges with their ground state (12 atoms, 72 k-points, 270-point k-mesh for the density and further k-points of its own for the field's response): 3.3 min on 16 vCPUs (AMD EPYC).", "pydefect, finite-size charge corrections, 13 runs: 2 to 3 s each on 4 vCPUs, summing to 31 s.", "Our DFT code, HSE06 single point of the perfect supercell for the step to the valence-band top (48 atoms, 1 k-point): 17 s on 16 vCPUs (Intel Xeon).", "Our DFT code, HSE06 single point with band edges for the step to the valence-band top (12 atoms, 60 k-points): 36 s on 16 vCPUs (Intel Xeon).", "Its runs, timed or not, include those on the perfect crystal, and the semilocal search for the defect's structures."]}}